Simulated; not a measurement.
{"formula": "SrMgSi", "space_group": "Pnma", "property": "point defect", "of": {"defect": "La on Sr's site"}, "method": {"name": "HSE06 supercell at one k-point, with the atoms held where r²SCAN left them after a search in PBEsol, and corrected for its size", "program": "VASP 6.6.1, with our DFT code for the band gap and the permittivities, and pydefect 0.10.1 for the correction"}, "notes": ["Only the nearest neighbours are listed, so longer bonds may be left out.", "A shallow level's depth isn't the hybrid's own, since the model takes its mass and permittivity from the study in r²SCAN.", "The remaining notes are on the crystal's structure and ground state.", "A real form can lie above another if it is made at high pressure or temperature. DFT can also misrank two forms, as r²SCAN puts rutile above anatase, and hcp Co above bcc."], "caution": "Some of these results are doubtful; see the notes after them.", "values": {"host_band_gap_eV": 0.35, "stable_charges": [1, 0], "transition_levels": [{"charges": "+1/0", "above_valence_band_eV": 0.35, "below_conduction_band_eV": 0.0, "kind": "shallow donor"}]}, "structure": {"cell": {"a": 7.82, "b": 4.597, "c": 8.476}, "sites": [["Sr", "4c", 0.0139, 0.25, 0.1843], ["Mg", "4c", 0.1427, 0.25, 0.5646], ["Si", "4c", 0.2824, 0.25, 0.8923]], "relaxed_in": "r²SCAN", "starting_structure": "a calculated one from the Materials Project"}, "ground_state": {"method": "r²SCAN", "program": "our DFT code", "energy_above_hull_meV_per_atom": 12, "magnetic_order": "none"}, "notes_on_the_results": {"notes": ["Charges from +1 to −1 were calculated, in a supercell of 48 atoms whose images lie 11.5 Å apart. There, at one mean-value k-point, away from Γ, VASP relaxed eleven defect structures with PBEsol, and then, with r²SCAN, the best at each charge that the defect held. A relaxation stops, often at its first step in the second functional, once it is predicted to gain under 4 meV more in the first or 8 meV in the second, and that gain is counted. One that runs out of steps may have up to 50 meV left. The size correction (after Kumagai and Oba) uses a static permittivity of 24 to 30 by axis, from our DFT code's perturbation theory with r²SCAN. That functional gives this crystal a direct gap of only 0.27 eV, so the permittivity is a rough one, from a coarse k-mesh that avoids the points of high symmetry.", "VASP then ran HSE06 on three of the defect's structures and on the perfect cell, with the atoms held. Those are the states that were stable in r²SCAN or might become so, with any other spin that lay lowest in PBEsol but that neither of the two could hold, and the hybrid hasn't tested any other charge. The valence-band top is the perfect cell's highest level, moved by r²SCAN's step from its k-point to the true top, and the gap of 0.4 eV is HSE06's by our DFT code.", "As the Fermi level rises through the gap, the defect's charge goes from +1 to 0. (+1/0) is shallow: no deeper state of its electron was found, and a hydrogen-like model with a calculated band mass of 0.4 free-electron masses binds it by under 0.01 eV. No negative state was found to be stable in the gap (though the crossing (+1/−1) lies only 0.25 eV inside the conduction band).", "Counting from the valence-band top, the study from r²SCAN's energies, in the same gap, has (+1/0) shallow, under 0.01 eV from the conduction-band bottom by a hydrogen-like model.", "At a charge of +1, it has 5 Si at 3.11 to 3.27 Å, 6 Mg at 3.38 to 3.68 Å and 2 Sr at 3.89 to 3.92 Å, where Sr had 5 Si at 3.25 to 3.33 Å, 6 Mg at 3.36 to 3.68 Å and 2 Sr at 3.88 Å.", "Where La has a partly filled d or f shell, its levels are less sure, since its structures and spins come from semilocal functionals, and a hybrid too can misplace such a shell. At a charge of −1 the extra electrons spread widely from each of the search's usual starting structures that settled in PBEsol, whose conduction band lies too low. So four distorted starting structures were relaxed again at a k-point where that band lies 0.25 eV higher. None gave a settled structure with those electrons localised in the gap. A DX centre isn't ruled out.", "The remaining notes are on the crystal's structure and ground state.", "The crystal lies 12 meV per atom above another structure of this formula, one built by analogy with a form of BaMgSi, in space group P4/nmm.", "In r²SCAN, a gap as narrow as this crystal's is often half the real one, or less."], "on_the_method": {"known_error": "Twenty donors' levels were 0.13 eV from measured ones on average, but the eight deeper than 0.1 eV were 0.3 off and the worst 1.2."}}, "run_times": {"this_property": ["Our DFT code, r²SCAN single point (12 atoms, 45 k-points): 5 s on 4 vCPUs (AMD EPYC).", "Our DFT code, HSE06 single point with band energies, 2 runs (12 atoms, 54 k-points, bands at 4 k-points): 80 to 91 s each on 16 vCPUs (Intel Xeon).", "Our DFT code, r²SCAN single point with band energies (12 atoms, 72 k-points, bands at 4 k-points): 7 s on 4 vCPUs (AMD EPYC).", "Our DFT code, r²SCAN DFPT permittivity and Born charges with their ground state (12 atoms, 45 k-points): 98 s on 16 vCPUs (Intel Xeon).", "Our DFT code, r²SCAN DFPT Γ-point phonons with their ground state (12 atoms, 45 k-points): 7.0 min on 16 vCPUs (Intel Xeon).", "pydefect, finite-size charge corrections, 14 runs: 2 to 3 s each on 4 vCPUs, summing to 31 s.", "Its runs, timed or not, include those on the perfect crystal, and the semilocal search for the defect's structures."]}}